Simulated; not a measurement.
{"formula": "MgSnSi2O6", "space_group": "C2/c", "property": "Bader charges", "method": {"name": "r²SCAN, with Bader's analysis of the density", "program": "our DFT code", "known_error": "In our tests on over 100 crystals, our DFT code's and VASP's mean charges of an element differed by 0.01 e in the median, and by about 0.3 e at most, in perchlorates, where our DFT code's match a calculation with all the electrons."}, "notes": ["Sites are numbered by element in the order of the structure's list, and are given only where an element's atoms differ by 0.05 e or more.", "A Bader charge is not an oxidation state: in a salt it's usually smaller, and in an alloy it also counts how the atoms share the space.", "Our own script averages the atoms' charges, and gives any maximum of the density on a bond between two like atoms of a non-metal or metalloid to those atoms.", "The values leave out spin–orbit coupling.", "The remaining notes are on the crystal's structure and ground state.", "The gap in r²SCAN is typically 20 to 30% too narrow, by our tests."], "caution": "The crystal's structure or ground state is in some doubt; see the notes after the results.", "structure": {"cell": {"a": 10.694, "b": 9.626, "c": 5.437, "beta": 109.36}, "sites": [["Mg", "4e", 0, 0.2065, 0.25], ["Sn", "4e", 0, 0.6481, 0.25], ["Si", "8f", 0.2296, 0.0956, 0.7195], ["O", "8f", 0.0926, 0.1837, 0.6218], ["O", "8f", 0.1403, 0.3096, 0.1704], ["O", "8f", 0.2242, 0.011, 0.4519]], "relaxed_in": "r²SCAN", "starting_structure": "a calculated one from the Alexandria database"}, "values": {"mean_charges_e": {"Mg": 1.77, "Sn": 1.46, "Si": 3.34, "O": -1.65}, "charges_of_unlike_sites_e": {"O1": -1.6, "O2": -1.64, "O3": -1.71}, "mean_basin_volumes_Å3": {"Mg": 5.4, "Sn": 21.5, "Si": 2.8, "O": 16.6}}, "ground_state": {"method": "r²SCAN", "program": "our DFT code", "energy_above_hull_meV_per_atom": 93, "magnetic_order": "none"}, "notes_on_the_results": {"notes": ["The remaining notes are on the crystal's structure and ground state.", "Another structure of this formula, one from the Materials Project in space group Pbca, lies 16 meV per atom below the crystal."]}, "run_times": {"this_property": ["Our DFT code, r²SCAN single point with Bader charges (20 atoms, 144 k-points): 19 s on 16 vCPUs (Intel Xeon)."]}}